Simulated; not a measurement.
{"formula": "Lu2PuO6", "space_group": "Immm", "property": "magnetic ground state among collinear orders", "method": {"name": "r²SCAN", "program": "dft", "known_error": "On compounds of Ce, Yb and the actinides in our tests, it told rightly whether a magnet has a net moment or is an antiferromagnet in 29 of 41, and gave moments to 30 of 43 that have no magnetic order."}, "notes": ["The moments are spins alone, and a site's is that within a sphere whose radius is about 0.4 of its atom's shortest bond.", "A label such as O2 counts that element's sites, in the structure's order.", "The values with spin–orbit coupling rest on a further run, with no atom moved and the spins started along c. All the others leave it out. A small change in an actinide's spin doesn't show that the coupling matters little.", "A partly filled 5f shell has several states in r²SCAN, and a calculation can end in one that is up to 0.1 eV per atom above the lowest, with another gap and another ranking of the magnetic orders.", "The moments on plutonium are the spins alone, without the orbital moment, which opposes the spin and is usually as large or larger. The real moments on plutonium, and their order, may be quite different, or they may vanish.", "r²SCAN puts the filled 5f levels of plutonium too high and the empty ones too low, so the real gap may be much wider than r²SCAN's, as it was by 1.5 to 2 eV in our tests of three dioxides."], "caution": "Some of these results are doubtful; see the notes after them.", "structure": {"cell": {"a": 3.815, "b": 5.247, "c": 10.774}, "sites": [["Lu", "4i", 0, 0, 0.3353], ["Pu", "2a", 0, 0, 0], ["O", "4h", 0, 0.2643, 0.5], ["O", "8l", 0, 0.2446, 0.1582]], "relaxed_in": "r²SCAN", "starting_structure": "a guess, made by putting other elements into a structure that a learned potential had relaxed, and scaling its cell"}, "values": {"magnetic_order": "antiferromagnetic", "kind_of_order_is_decided_in_this_method": false, "net_moment_μB_per_formula_unit": 0.0, "site_moments_μB": {"Pu": [2.17, -2.17], "O2": [0.09, -0.09]}, "with_spin_orbit": {"sizes_of_spin_moments_μB": {"Pu": 2.01}}, "without_it_on_the_same_k_points": {"sizes_of_spin_moments_μB": {"Pu": 2.17}}, "list_of_orders": [{"order": "the ground state's order (spins opposed in none of the Pu–Pu pairs at 3.82 Å, all at 5.25 Å and half at 6.29 Å)", "energy_meV_per_magnetic_atom": -0.7}, {"order": "spins opposed in none of the Pu–Pu pairs at 3.82 Å, half at 5.25 Å and 1/4 at 6.29 Å", "energy_meV_per_magnetic_atom": -0.3}, {"order": "spins opposed in none of the Pu–Pu pairs at 3.82 Å, half at 5.25 Å and 3/4 at 6.29 Å", "energy_meV_per_magnetic_atom": -0.1}, {"order": "parallel spins", "energy_meV_per_magnetic_atom": 0}, {"order": "spins opposed in all of the Pu–Pu pairs at 3.82 Å, all at 5.25 Å and half at 6.29 Å", "energy_meV_per_magnetic_atom": 12.3}]}, "ground_state": {"method": "r²SCAN", "program": "dft", "energy_above_hull_meV_per_atom": 45}, "notes_on_the_results": {"notes": ["By their coarse meshes of k-points, the list's energies can be several meV off.", "The magnetic order is undecided, since the lowest states are too close to rank with confidence. One of them has a net moment of 2.0 μB per formula unit, and the values are for another. Spins are parallel out to 3.82 Å, and opposed in all of the Pu–Pu pairs at 5.25 Å and in half at 6.29 Å. The spins form alternating (011) layers, 4.7 Å apart.", "This is the lowest state found from nine collinear starts. The list's distances and energies, per Pu, are from rougher runs with fewer k-points, on the structure relaxed from parallel spins. With the full k-points, and relaxed only where that promised a gain, this state lies 0.7 meV per Pu below parallel spins. Relaxing this order promised next to no gain, so its structure is the one to which the parallel start relaxed. The gap depends on the order: in r²SCAN and on the same k-points, another state, with a net moment of 2.0 μB per formula unit, has a gap that is 0.21 eV narrower. The list leaves out further states, from +0.5 up."]}}